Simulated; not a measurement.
{"formula": "K3Mn2GeCl9", "space_group": "P-3m1", "property": "altermagnetism and spin splitting", "method": {"name": "r²SCAN+U+rVV10 (U = 1.7 eV on Mn)", "program": "dft", "known_error": "Its classing of a given order agreed with a second analysis for all 137 antiferromagnets in our tests, so it is as sure as the calculated order and structure."}, "notes": ["In the calculated order, spins are opposed in all of the Mn–Mn pairs at 5.00 Å and in none at 7.15 Å. The real crystal's pattern can be another.", "The remaining notes are on the crystal's structure and ground state.", "In our tests on five chlorides and bromides, the gap in r²SCAN with a U was up to 1.5 eV too narrow.", "r²SCAN+U+rVV10 can choose the wrong magnetic order, or give one to a crystal that really has none."], "structure": {"cell": {"a": 7.15, "c": 8.77}, "sites": [["K", "1a", 0, 0, 0], ["K", "2d", "1/3", "2/3", 0.3334], ["Mn", "2d", "1/3", "2/3", 0.8393], ["Ge", "1b", 0, 0, 0.5], ["Cl", "3e", 0.5, 0, 0], ["Cl", "6i", 0.1701, 0.8299, 0.6725]], "relaxed_in": "r²SCAN+U+rVV10 (U = 1.7 eV on Mn)", "starting_structure": "a calculated one from the Alexandria database"}, "values": {"is_altermagnet": false, "largest_spin_moment_within_a_sphere_μB": 4.43}, "ground_state": {"method": "r²SCAN+U+rVV10", "program": "dft", "energy_above_hull_meV_per_atom": 53, "magnetic_order": "antiferromagnetic"}, "notes_on_the_results": {"notes": ["It isn't an altermagnet, since an inversion takes one spin's atoms to the other's, which makes the two spins' bands the same at every k-point. None of the orders that were searched is one."]}}